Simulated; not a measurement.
{"title": "Diffusion of Sc through HfN, by Hf vacancies", "series": ["Guests in HfN, on the Hf site", "Sc in conducting nitrides, on a metal's site"], "method": "Plane-wave PAW DFT in our DFT code, in a neutral periodic cell of the ideal crystal, of fixed size, at 0 K, with no zero-point energy or spin–orbit coupling. The learned potential PET-OMat-S 1.0 proposed starting structures, and gives none of the values. r²SCAN relaxed them with quicker settings: a 2×2×2 k-mesh, a smearing of 0.2 eV, coarser grids, larger cores for a host's late metals, and plane waves that fade out around 390 eV. r²SCAN's energies are single points at those structures, on a 6×6×6 mesh (interpolated from a coarser one) with that cutoff at 510 eV and a search for lower electronic and magnetic states, and are extrapolated from a smearing of 0.1 eV to none. PBEsol, RPBE and optB86b-vdW gave single points on the coarse mesh, with spin only where r²SCAN has moments and with those structures stretched to each one's own lattice, and take r²SCAN's correction for the mesh.", "search": "The potential found 4 forms and tried 29 paths between them. r²SCAN then made 5 relaxations, screened the saddles that could matter by single points, and made 6 climbing-image elastic bands, from bent starts. No saddle's vibrations were calculated. The search allows one vacancy, within 5.8 Å of the guest, and at most one host atom on a wrong site, so it leaves out clusters of vacancies. This is diffusion through the perfect lattice, while in a real film grain boundaries are often much faster.", "definitions": "The migration barrier is the highest saddle of the lowest path found on which the guest can travel without end, over the defect's lowest form. The pair has to travel as a whole, so the vacancy must also get round the guest, or leave it and come back. A binding energy is positive where the two attract. The activation energies are the highest saddle over the lone guest on its site, with and without the cost of making the vacancy, and hold at low temperature while few guests are paired. But where a vacancy costs less than the binding energy, most guests on these sites are paired in equilibrium, so the one with equilibrium vacancies counts from the pair, and equals the migration barrier. Clusters aren't allowed for. A guest that prefers another sort of site has to pay that difference too. A removed host atom goes to a reservoir at either of two limits. Each is where the host meets that pure element (hexagonal close-packed Hf; N₂ gas) or, if that comes first, where the other element's vacancies cost nothing. Each method has its own limits, which are named as in r²SCAN. These are outer bounds, which ignore antisites, the host's other compounds and any that the guest would form. A relaxation volume is by how much the defect would swell a free crystal, and directions are on the conventional cell's three axes.", "known_errors": "Against measurements, the main method's activation energies with equilibrium vacancies, taken at a pure element's chemical potential or midway between the two and not at these records' narrower limits, were 51% off on average (2.25 eV, and at worst 101% too high, for Mo in MoSi₂) for 10 cases in TiC, ZrC, NbC, NiAl, MoSi₂, TiSi₂, CoSi₂ and TiN, and 9 were too high. That misses our mark for the values. The other functionals erred alike. The cell's size and the search's limits explain a part. The rest, which wasn't tested, is probably that real samples are off stoichiometry, and diffuse by clusters of defects or along boundaries. So diffusion in a real film may be many decades faster. The barrier wasn't checked apart from the other terms. In tests, a final mesh 1.6 times as dense moved 9 barriers by 0.01 eV on average (0.4% of their size, and 0.03 eV at most), and 21 vacancies' formation energies by 0.03 eV on average (1.4% of their size, and 0.13 eV at most). Cells of twice the size moved 14 barriers by 0.09 eV on average (3.0% of their size, and 0.39 eV at most), and 12 vacancies' formation energies by 0.07 eV on average (2.3% of their size, and 0.29 eV at most). VASP in our DFT code's place moved 7 barriers by 0.01 eV on average (0.3% of their size, and 0.02 eV at most), and 4 vacancies' formation energies by 0.01 eV on average (0.3% of their size, and 0.02 eV at most). The search can miss a lower path or form. Of 53 routes that a test searched again, twice as hard and with other potentials, 4 ended with a saddle or a resting form over 0.1 eV lower, and 2 with one that much higher, by up to 23% of the barrier. Binding energies are less sure in proportion. The denser mesh moved 7 of them by 0.03 eV on average (9% of their size, and 0.06 eV at most), and the larger cells moved 10 by 0.04 eV (10%, and 0.14 eV at most).", "host": {"name": "HfN", "structure": "rock salt", "space_group": "Fm-3m (225)", "r²SCAN lattice constants, Å": [4.526, 4.526, 4.526], "r²SCAN bulk modulus, GPa": 282, "supercell": "128 sites, at least 12.8 Å from their images", "formation energy, eV per atom": {"r²SCAN": -1.88, "PBEsol": -1.88, "RPBE": -1.46, "optB86b-vdW": -1.88}, "r²SCAN mean Bader charges, e": {"Hf": 2.02, "N": -2.02}, "r²SCAN chemical potentials, in eV from the pure elements'": {"Hf-rich (where N vacancies cost nothing)": {"Hf": -0.43, "N": -3.33}, "N-rich (where Hf vacancies cost nothing)": {"Hf": -1.31, "N": -2.44}}}, "values": {"migration barrier, eV": {"r²SCAN": 4.71, "PBEsol": 4.83, "RPBE": 4.37, "optB86b-vdW": 4.71}, "vacancy's formation energy, eV": {"against pure Hf": {"r²SCAN": 1.31, "PBEsol": 2.24, "RPBE": 1.14, "optB86b-vdW": 1.97}, "Hf-rich (where N vacancies cost nothing)": {"r²SCAN": 0.89, "PBEsol": 1.9, "RPBE": 0.77, "optB86b-vdW": 1.66}, "N-rich (where Hf vacancies cost nothing)": {"r²SCAN": 0.0, "PBEsol": 0.0, "RPBE": 0.0, "optB86b-vdW": 0.0}}, "activation energy with equilibrium vacancies, eV": {"Hf-rich (where N vacancies cost nothing)": {"r²SCAN": 5.6, "PBEsol": 6.72, "RPBE": 5.13, "optB86b-vdW": 6.36}, "N-rich (where Hf vacancies cost nothing)": {"r²SCAN": 4.71, "PBEsol": 4.83, "RPBE": 4.37, "optB86b-vdW": 4.71}}, "binding energy of the lowest pair, eV": {"r²SCAN": 0.0, "PBEsol": 0.0, "RPBE": 0.0, "optB86b-vdW": 0.0}, "activation energy at a fixed concentration of vacancies, eV": {"r²SCAN": 4.71, "PBEsol": 4.82, "RPBE": 4.36, "optB86b-vdW": 4.7}, "r²SCAN binding energy of a pair 5.54 Å apart, eV": 0.0, "the path's highest hop that moves the guest": {"in which": "the guest moves 3.06 Å", "its top over the lowest pair, eV": {"r²SCAN": 4.02, "PBEsol": 4.06, "RPBE": 3.66, "optB86b-vdW": 3.99}}, "directions": "That barrier is for travel in all three dimensions.", "agreement": "r²SCAN, PBEsol, RPBE and optB86b-vdW put the migration barrier from 4.37 to 4.83 eV, a spread of 10% of r²SCAN's value."}, "rates": {"about": "Each is log₁₀ of a rate in s⁻¹, as ν exp(−E/kT) with that functional's energy. ν is 3.7 THz, the frequency in a sine-shaped well of the limiting hop's r²SCAN height, length and mass. That leaves out the entropy and the number of equivalent hops, which can add two or more decades, and an error of 0.1 eV is 0.75 decades at 400 °C.", "one pair's passages over the highest saddle": {"100 °C": {"r²SCAN": -51.1, "PBEsol": -52.6, "RPBE": -46.4, "optB86b-vdW": -51.0}, "400 °C": {"r²SCAN": -22.7, "PBEsol": -23.6, "RPBE": -20.1, "optB86b-vdW": -22.7}, "800 °C": {"r²SCAN": -9.6, "PBEsol": -10.1, "RPBE": -7.9, "optB86b-vdW": -9.5}}}, "the lowest form, in r²SCAN": {"form": "The guest is on a site of Hf, 0.01 Å from its centre. Empty site: Hf (5.5 Å from the guest).", "guest's nearest atoms' distances, Å": {"N": [2.26, 2.26, 2.26, 2.27, 2.27, 2.27]}, "guest's Bader charge, e": 1.73, "guest's Bader volume, Å³": 8.8, "guest's moment, μB": 0.0, "relaxation volume, Å³": -3.5, "atoms around the guest (x y z from it, Å)": "N 0.00 2.26 0.01; N 2.26 0.00 0.01; N 0.00 0.00 2.26; N -0.01 -0.01 -2.27; N -2.27 0.00 -0.01; N 0.00 -2.27 -0.01; Hf 2.25 2.25 -0.06; Hf 2.25 -0.01 -2.26; Hf -0.01 2.25 -2.26; Hf -2.26 2.25 -0.01; Hf 2.25 -2.26 -0.01; Hf -2.26 0.00 2.26; Hf 0.00 -2.26 2.26; Hf -2.26 -2.26 -0.01; Hf -2.26 0.00 -2.27; Hf 0.00 -2.26 -2.27; Hf 2.25 0.04 2.30; Hf 0.05 2.25 2.30"}, "the highest saddle, in r²SCAN": {"on a hop in which": "an atom of Hf moves 3.03 Å", "that atom's nearest atoms' distances, Å": {"N": [1.99, 2.0, 2.23, 2.25]}, "guest's nearest atoms' distances, Å": {"N": [2.15, 2.18, 2.18, 2.34, 2.34, 2.53], "Hf": [2.64]}, "guest's Bader charge, e": 1.6, "guest's Bader volume, Å³": 8.9, "guest's moment, μB": 0.0, "relaxation volume, Å³": 3.9, "atoms around the guest (x y z from it, Å)": "N -0.13 -2.14 0.13; N 2.17 0.17 0.12; N -0.12 0.17 -2.17; N -0.23 0.27 2.31; N -2.32 0.27 0.23; N 0.09 2.53 -0.09; Hf -1.27 1.95 1.24; Hf -0.13 -2.10 -2.14; Hf 2.14 -2.10 0.13; Hf 2.15 0.17 -2.14; Hf 2.07 0.23 2.38; Hf -0.14 -2.07 2.39; Hf -2.38 0.23 -2.08; Hf -2.40 -2.07 0.14; Hf -0.16 2.44 -2.19; Hf 2.19 2.44 0.16"}, "path": {"about": "Energies here are r²SCAN's with the quicker settings, over form A, which is the lowest with the final ones. These hops can be repeated without end, and each round advances the guest by 1.6 Å along [1 -1 0] on average.", "forms": {"A": {"energy, eV": 0.0, "form": "The guest is on a site of Hf, 0.01 Å from its centre. Empty site: Hf (5.5 Å from the guest)."}, "B": {"energy, eV": 0.17, "form": "The guest is on a site of Hf, 0.07 Å from its centre. Empty site: Hf (3.1 Å from the guest)."}}, "hops": [{"from": "B", "to": "B", "in which": "an atom of Hf moves 3.03 Å", "top, eV": 4.8}, {"from": "B", "to": "B", "in which": "the guest moves 3.06 Å", "top, eV": 4.1}]}, "run_times": ["r²SCAN relaxation of the perfect supercell, in our DFT code (128 atoms): 129 s on 16 vCPUs (AMD EPYC).", "r²SCAN single points at the full cutoff, on the fine mesh with a search for lower electronic states, and on the coarse mesh, in our DFT code, 7 runs (127 to 128 atoms): 45 to 56 s each on one H100.", "single points in PBEsol, RPBE, optB86b-vdW, in our DFT code, 2 runs (127 to 128 atoms): 206 to 272 s each on 8 vCPUs (AMD EPYC).", "relaxations of a reference crystal or molecule in each functional, in our DFT code, 8 runs (2 atoms): 7 to 22 s each on 8 vCPUs (AMD EPYC).", "a search for forms and paths with the learned potential PET-OMat-S 1.0, which only proposes structures (127 atoms): 512 s on 8 vCPUs (AMD EPYC).", "a stretch of the search for the lowest path, which is many r²SCAN relaxations and elastic bands, in our DFT code (127 atoms): 181 s on one H100.", "single points in PBEsol, RPBE, optB86b-vdW, in our DFT code, 2 runs (127 to 128 atoms): 14 to 54 s each on one H100.", "a search for single sites' forms with the learned potential PET-OMat-S 1.0, which only proposes structures, 2 runs (127 to 128 atoms): 42 to 274 s each on 4 vCPUs (Intel Xeon).", "r²SCAN relaxations of one site, in our DFT code, 2 runs (127 to 128 atoms): 121 to 168 s each on 8 vCPUs (AMD EPYC, AMD EPYC 9755).", "r²SCAN single points at the full cutoff, on the fine mesh with a search for lower electronic states, and on the coarse mesh, in our DFT code (127 atoms): 830 s on 32 vCPUs (Intel Xeon)."]}